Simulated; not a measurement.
{"formula": "Na3SbO(PO4)2", "space_group": "P2_12_12_1", "property": "electric field gradients and quadrupole couplings", "method": {"name": "r²SCAN", "program": "dft", "known_error": "In our tests on 74 crystals, 83 quadrupole couplings of various elements lay typically 10% from the measured ones, and within 25% four times in five, though small ones can be far off."}, "notes": ["The gradients are for atoms at rest. Vzz is the tensor's principal value of largest size. A coupling is the size of eQVzz/h, for the isotope's tabulated quadrupole moment Q (Stone, IAEA, INDC(NDS)-0833, 2021). A site's number counts its element's sites in the structure's order.", "Spin–orbit coupling is left out, which can move the gradients at and beside Sb. In our tests it moved some heavy elements' by next to nothing, and Bi's in Bi₂Se₃ by over half.", "The remaining notes are on the crystal's structure and ground state.", "The gap in r²SCAN is typically 20 to 30% too narrow, by our tests."], "caution": "Some of these results are doubtful; see the notes after them.", "values": {"sites": {"Na1": {"Vzz_1e21_V_per_m2": 1.29, "asymmetry": 0.46, "isotope": "23Na", "quadrupole_coupling_size_MHz": 3.24, "highest_NQR_line_MHz": 1.68}, "Na2": {"Vzz_1e21_V_per_m2": 1.35, "asymmetry": 0.77, "isotope": "23Na", "quadrupole_coupling_size_MHz": 3.39, "highest_NQR_line_MHz": 1.85}, "Na3": {"Vzz_1e21_V_per_m2": -1.6, "asymmetry": 0.99, "isotope": "23Na", "quadrupole_coupling_size_MHz": 4.02, "highest_NQR_line_MHz": 2.32}, "Sb": {"Vzz_1e21_V_per_m2": -8.62, "asymmetry": 0.18, "Vzz_axis": "at 14° to its shortest bond (to O)", "isotope": "121Sb", "quadrupole_coupling_size_MHz": 113, "highest_NQR_line_MHz": 33.7}, "P1": {"Vzz_1e21_V_per_m2": -6.18, "asymmetry": 0.66}, "P2": {"Vzz_1e21_V_per_m2": -5.86, "asymmetry": 0.82}, "O1": {"Vzz_1e21_V_per_m2": 11.4, "asymmetry": 0.7, "isotope": "17O", "quadrupole_coupling_size_MHz": 7.04, "highest_NQR_line_MHz": 1.96}, "O2": {"Vzz_1e21_V_per_m2": 12.0, "asymmetry": 0.62, "isotope": "17O", "quadrupole_coupling_size_MHz": 7.41, "highest_NQR_line_MHz": 2.09}, "O3": {"Vzz_1e21_V_per_m2": 12.0, "asymmetry": 0.57, "isotope": "17O", "quadrupole_coupling_size_MHz": 7.43, "highest_NQR_line_MHz": 2.11}, "O4": {"Vzz_1e21_V_per_m2": 11.3, "asymmetry": 0.63, "isotope": "17O", "quadrupole_coupling_size_MHz": 7.02, "highest_NQR_line_MHz": 1.98}, "O5": {"Vzz_1e21_V_per_m2": 8.08, "asymmetry": 0.06, "isotope": "17O", "quadrupole_coupling_size_MHz": 5.0, "highest_NQR_line_MHz": 1.5}, "O6": {"Vzz_1e21_V_per_m2": 10.9, "asymmetry": 0.72, "isotope": "17O", "quadrupole_coupling_size_MHz": 6.76, "highest_NQR_line_MHz": 1.87}, "O7": {"Vzz_1e21_V_per_m2": 7.58, "asymmetry": 0.13, "isotope": "17O", "quadrupole_coupling_size_MHz": 4.69, "highest_NQR_line_MHz": 1.4}, "O8": {"Vzz_1e21_V_per_m2": 7.76, "asymmetry": 0.16, "isotope": "17O", "quadrupole_coupling_size_MHz": 4.8, "highest_NQR_line_MHz": 1.43}, "O9": {"Vzz_1e21_V_per_m2": 8.18, "asymmetry": 0.03, "isotope": "17O", "quadrupole_coupling_size_MHz": 5.07, "highest_NQR_line_MHz": 1.52}}}, "structure": {"cell": {"a": 6.991, "b": 9.287, "c": 12.363}, "sites": [["Na", "4a", 0.1243, 0.1073, 0.1549], ["Na", "4a", 0.1867, 0.2547, 0.7574], ["Na", "4a", 0.2436, 0.5852, 0.5142], ["Sb", "4a", 0.0238, 0.7464, 0.0038], ["P", "4a", 0.2251, 0.3745, 0.2979], ["P", "4a", 0.2342, 0.9695, 0.4209], ["O", "4a", 0.0448, 0.289, 0.3442], ["O", "4a", 0.0477, 0.0419, 0.4712], ["O", "4a", 0.0915, 0.696, 0.8531], ["O", "4a", 0.0951, 0.9533, 0.9855], ["O", "4a", 0.2068, 0.5303, 0.3304], ["O", "4a", 0.2226, 0.3045, 0.5558], ["O", "4a", 0.2393, 0.8155, 0.457], ["O", "4a", 0.2384, 0.3379, 0.1808], ["O", "4a", 0.2502, 0.0076, 0.8014]], "relaxed_in": "r²SCAN", "starting_structure": "a calculated one from the Materials Project"}, "ground_state": {"method": "r²SCAN", "program": "dft", "energy_above_hull_meV_per_atom": 0, "magnetic_order": "none"}, "notes_on_the_results": {"notes": ["By Löwdin's projections, Sb's p orbital along the axis of Vzz holds 0.58 electrons, and the two across it 0.57 each on average. These counts move charge from anions to cations, so they compare only between sites with like neighbours, and to about 0.03 electron. In our tests an imbalance of under 0.2 electron followed the gradient poorly.", "Where the asymmetry is near 1, Vzz's sign and axis say little."]}, "run_times": {"this_property": ["r²SCAN single point with electric field gradients (60 atoms, 48 k-points): 46 s on 16 vCPUs (AMD EPYC).", "r²SCAN single point (60 atoms, 48 k-points): 66 s on 16 vCPUs (AMD EPYC).", "Together these used 30 vCPU-minutes."]}}